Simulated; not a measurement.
{"formula": "Y5Rh2", "space_group": "C2/c", "property": "orbital make-up of the electronic states", "method": {"name": "r²SCAN, with Löwdin's projections of the states", "program": "our DFT code", "known_error": "In our tests on 61 crystals, our DFT code and VASP agreed within 0.05 eV on a centre and 1 point on a share nine times in ten, but another choice of orbitals often changes a share by 10 to 60% of itself, and typically moves a centre by 0.1 eV, or by 0.3 for an early metal's d and 0.7 for a metal's p."}, "notes": ["Our DFT code projects the states on free atoms' orbitals, made orthogonal by Löwdin's method, and our own script averages over energy, so counts and shares are approximate.", "A shell's centre is the mean energy of the middle 80% of its filled states, over all its element's atoms, and its marks are the means around their 10% and 90% points. Its count includes its share of the bonds, so a formally empty shell has one too.", "Energies are from the Fermi level, and states are counted down to −12 eV, or −17 for Y 4d. A shell may have gaps between its marks, so its centre is a mean and needn't be a level. Weight in a distant band can pull a mark far out, and the centre too.", "Densities of states are of both spins, and are converged to about 5%, except beside narrow peaks and in dips. Those at the Fermi level are averaged over about 0.1 eV, so beside a steep edge they take in its tail.", "The rest of the states lies in shells that aren't named, such as most elements' outer s, or in no orbital, as between the atoms. Most metals' empty p shells aren't projected on, so their neighbours' counts and shares take in part of that weight.", "The d shell of Y is wide enough to take in part of the neighbours' states, so its weight in the filled states and at the Fermi level can be too high."], "caution": "The crystal's structure or ground state is in some doubt; see the notes after the results.", "values": {"filled_shells": {"Y 4d": {"electrons_per_atom": 2.0, "centre_eV": -1.73, "lower_mark_eV": -3.2, "upper_mark_eV": -0.2}, "Rh 4d": {"electrons_per_atom": 8.4, "centre_eV": -2.73, "lower_mark_eV": -3.2, "upper_mark_eV": -2.1}}, "states_at_the_fermi_level_per_eV_per_atom": 1.09, "mean_states_per_eV_per_atom_in_ranges_from_the_fermi_level": {"−1.5 to 0 eV": 0.63, "−0.3 to 0 eV": 0.89, "0 to 0.3 eV": 1.1, "0 to 1.5 eV": 1.09}, "shares_at_the_fermi_level_percent": {"Y 4d": 77, "Rh 4d": 7, "the rest": 16}, "states_at_the_fermi_level_per_eV_per_atom_of_its_element": {"Y 4d": 1.18, "Rh 4d": 0.25}}, "structure": {"cell": {"a": 16.158, "b": 6.462, "c": 7.15, "beta": 96.92}, "sites": [["Y", "4e", 0, 0.0724, 0.25], ["Y", "8f", 0.0943, 0.3896, 0.9147], ["Y", "8f", 0.2173, 0.0666, 0.3162], ["Rh", "8f", 0.1109, 0.2114, 0.5737]], "relaxed_in": "r²SCAN", "starting_structure": "a calculated one from the Open Quantum Materials Database"}, "ground_state": {"method": "r²SCAN", "program": "our DFT code", "energy_above_hull_meV_per_atom": 0, "magnetic_order": "ferromagnetic", "kind_of_order_is_decided_in_this_method": false}, "notes_on_the_results": {"notes": ["Within 1.5 eV of the Fermi level the density of states, per eV and atom and averaged over about 0.1 eV, is highest (1.38) at +1.30 eV. Within 1.5 eV of the Fermi level it is lowest (0.39) at −0.95 eV.", "The remaining notes are on the crystal's structure and ground state.", "DFT often gives a metal weak moments that the real one lacks, so this one's may not be real."]}, "run_times": {"this_property": ["Our DFT code, r²SCAN single point with density of states (14 atoms, 180 k-points, 1,210-point k-mesh for the density of states, spin-polarised): 2.9 min on 16 vCPUs (AMD EPYC)."]}}